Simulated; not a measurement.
{"formula": "CsAgOsBr6", "space_group": "P312", "property": "Bader charges", "method": {"name": "r²SCAN+rVV10, with Bader's analysis of the density", "program": "our DFT code", "known_error": "In our tests on over 100 crystals, our DFT code's and VASP's mean charges of an element differed by 0.01 e in the median, and by about 0.3 e at most, in perchlorates, where our DFT code's match a calculation with all the electrons."}, "notes": ["A Bader charge is not an oxidation state: in a salt it's usually smaller, and in an alloy it also counts how the atoms share the space.", "Our own script averages the atoms' charges, and gives any maximum of the density on a bond between two like atoms of a non-metal or metalloid to those atoms.", "The values leave out spin–orbit coupling.", "The remaining notes are on the crystal's structure and ground state.", "The ground state's two gaps alone don't show whether spin–orbit coupling has inverted the bands.", "Without a U, the gap in r²SCAN+rVV10 of a compound with moments on an open d shell can be several times too narrow.", "With spin–orbit coupling a gap in r²SCAN+rVV10 is usually too narrow, unless the bands are inverted, so it needn't be nearer the real one than the gap without.", "The magnetic orders were compared without spin–orbit coupling, which is strong on Os, and can change which is lowest.", "r²SCAN+rVV10 can choose the wrong magnetic order, or give one to a crystal that really has none."], "caution": "The crystal's structure or ground state is in some doubt; see the notes after the results.", "values": {"mean_charges_e": {"Cs": 0.87, "Ag": 0.54, "Os": 1.15, "Br": -0.43}, "mean_basin_volumes_Å3": {"Cs": 39.7, "Ag": 20.0, "Os": 15.5, "Br": 36.4}}, "structure": {"cell": {"a": 6.973, "c": 7.836}, "sites": [["Cs", "1a", 0, 0, 0], ["Ag", "1d", "1/3", "2/3", 0.5], ["Os", "1f", "2/3", "1/3", 0.5], ["Br", "6l", 0.3839, 0.0364, 0.6852]], "relaxed_in": "r²SCAN+rVV10", "starting_structure": "a calculated one from the Alexandria database"}, "ground_state": {"method": "r²SCAN+rVV10", "program": "our DFT code", "energy_above_hull_meV_per_atom": 97, "magnetic_order": "antiferromagnetic", "kind_of_order_is_decided_in_this_method": false}, "notes_on_the_results": {"notes": ["The basins leave out 11% of the cell, where the density is under 0.001 electrons per bohr³.", "The remaining notes are on the crystal's structure and ground state.", "The magnetic order is undecided, since the lowest states are too close to rank with confidence.", "The gap depends on the order: in r²SCAN+rVV10 and on the same k-points, another state, with a net moment of 2.0 μB per formula unit, has a gap that is 0.05 eV narrower."]}, "run_times": {"this_property": ["Our DFT code, r²SCAN+rVV10 single point with Bader charges (18 atoms, 75 k-points, spin-polarised): 32 s on 16 vCPUs (Intel Xeon)."]}}